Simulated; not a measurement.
{"formula": "Ni3Pt7", "space_group": "P-1", "property": "magnetic ground state among collinear orders", "method": {"name": "r²SCAN", "program": "dft", "known_error": "On metals of V to Ni other than oxides and halides in our tests, it told rightly whether a magnet has a net moment or is an antiferromagnet in 82 of 96, made strong magnets' net moments 14% too large on average, and gave moments to 13 of 22 that have no magnetic order. Its competing phases and elements may have used any of our builds. Put on one zero, their energies agreed within 0.13 meV per atom in nine of ten, but about one magnetic run in fifty ended in another state."}, "notes": ["The moments are spins alone, and a site's is that within a sphere whose radius is about 0.4 of its atom's shortest bond.", "A label such as Ni1 counts that element's sites, in the structure's order.", "The values with spin–orbit coupling rest on a further run, with no atom moved and the spins started along c. All the others leave it out.", "Moments that are too large can reverse the polarisation's sign, as they do in iron.", "In our tests r²SCAN made most magnetic metals' net moments too large, a few by over half. A weak moment can be several times too large, and even a large one may not be real."], "caution": "Some of these results are doubtful; see the notes after them.", "structure": {"cell": {"a": 4.701, "b": 7.21, "c": 9.005, "alpha": 106.45, "beta": 101.19, "gamma": 95.75}, "sites": [["Ni", "2i", 0.0248, 0.1025, 0.2737], ["Ni", "2i", 0.0775, 0.2995, 0.8241], ["Ni", "2i", 0.1775, 0.7042, 0.925], ["Pt", "2i", 0.1155, 0.4953, 0.3634], ["Pt", "2i", 0.2189, 0.8997, 0.4685], ["Pt", "2i", 0.2609, 0.0999, 0.0146], ["Pt", "2i", 0.3231, 0.2993, 0.5751], ["Pt", "2i", 0.3511, 0.497, 0.1112], ["Pt", "2i", 0.4273, 0.7061, 0.6827], ["Pt", "2i", 0.463, 0.8944, 0.2163]], "relaxed_in": "r²SCAN", "starting_structure": "a calculated one from the Alexandria database"}, "values": {"magnetic_order": "ferromagnetic", "kind_of_order_is_decided_in_this_method": true, "net_moment_μB_per_formula_unit": 5.2, "magnetisation_T": 0.43, "site_moments_μB": {"Ni1": 1.05, "Ni2": 1.12, "Ni3": 1.06, "Pt1": 0.33, "Pt2": 0.31, "Pt3": 0.37, "Pt4": 0.27, "Pt5": 0.35, "Pt6": 0.31, "Pt7": 0.32}, "spin_polarisation_at_fermi_level_percent": -35, "with_spin_orbit": {"sizes_of_spin_moments_μB": {"Ni": 1.03, "Pt": {"from": 0.21, "to": 0.33}}, "net_spin_moment_μB_per_formula_unit": 4.74}, "without_it_on_the_same_k_points": {"sizes_of_spin_moments_μB": {"Ni": 1.07, "Pt": {"from": 0.24, "to": 0.35}}, "net_spin_moment_μB_per_formula_unit": 5.01}, "list_of_orders": [{"order": "parallel spins", "energy_meV_per_magnetic_atom": 0}, {"order": "spins opposed in none of the Ni1–Ni3 pairs at 2.66 Å, none of the Ni1–Ni2 pairs at 2.74 Å, none of the Ni2–Ni3 pairs at 2.76 Å, none at 3.79 Å and 1/3 of the Ni1–Ni2 pairs at 4.70 Å", "energy_meV_per_magnetic_atom": 14.0}, {"order": "spins opposed in none of the Ni1–Ni3 pairs at 2.66 Å, none of the Ni1–Ni2 pairs at 2.74 Å, half of the Ni2–Ni3 pairs at 2.76 Å, none at 3.79 Å and 1/3 of the Ni1–Ni2 pairs at 4.70 Å", "energy_meV_per_magnetic_atom": 36}, {"order": "spins opposed in all of the Ni1–Ni3 pairs at 2.66 Å, none of the Ni1–Ni2 pairs at 2.74 Å, none of the Ni2–Ni3 pairs at 2.76 Å, none at 3.79 Å and 2/3 of the Ni1–Ni2 pairs at 4.70 Å", "energy_meV_per_magnetic_atom": 49}]}, "ground_state": {"method": "r²SCAN", "program": "dft", "energy_above_hull_meV_per_atom": 39}, "notes_on_the_results": {"notes": ["By their coarse meshes of k-points, the list's energies can be several meV off.", "The polarisation is averaged over about 0.1 eV, and is negative since it favours the minority spin.", "Another structure of this formula, one from Alexandria in space group C2/m, lies 17 meV per atom below the crystal.", "This is the lowest state found from 36 collinear starts. The list's distances and energies, per Ni, are from rougher runs with fewer k-points, on the structure relaxed from parallel spins. With the two compared states relaxed and with the full k-points, the best other state lies 11.0 meV per Ni higher. The list leaves out further states, from +36 up."]}}